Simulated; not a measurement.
{"formula": "NiRhIr", "space_group": "Imm2", "property": "plasma frequency and Fermi velocity", "method": {"name": "r²SCAN", "program": "The DFT code and BoltzTraP2 26.3.1", "known_error": "In our tests on 28 metals, its plasma frequencies missed the measured ones by 13% in the median and were mostly too high, most of all in the magnets Fe and FeSn, at 1.7 and 2.6 times the measured."}, "notes": ["BoltzTraP2 interpolated the bands from 2236 irreducible k-points. The sums over the Fermi surface are at 300 K, without spin–orbit coupling. The plasma frequency is Drude's, unscreened. All electrons are taken to have one mean free path λ, which isn't calculated. Correlations that make electrons heavier are left out."], "values": {"plasma_frequency_eV": 5.87, "rms_fermi_velocity_1e5_m_per_s": 3.69, "resistivity_times_mean_free_path_1e-16_ohm_m2": 5.71, "lowest_plasma_frequency_eV": 5.33, "highest_plasma_frequency_eV": 6.44, "resistivity_times_mean_free_path_along_best_axis_1e-16_ohm_m2": 5.08, "resistivity_times_mean_free_path_along_worst_axis_1e-16_ohm_m2": 6.46}, "structure": {"cell": {"a": 2.685, "b": 3.67, "c": 7.835}, "sites": [["Ni", "2a", 0, 0, 0], ["Rh", "2a", 0, 0, 0.3319], ["Ir", "2a", 0, 0, 0.6612]], "relaxed_in": "r²SCAN", "starting_structure": "a calculated one from the Alexandria database"}, "ground_state": {"method": "r²SCAN", "program": "dft", "energy_above_hull_meV_per_atom": 36, "magnetic_order": "none", "kind_of_order_is_decided_in_this_method": false}, "notes_on_the_results": {"notes": ["The plasma frequency is 6.44 eV along a, 5.79 along b and 5.33 along c, with a root mean square of 5.87. On their own k-mesh, these sums have 1.25 states per eV and atom at the Fermi level.", "The resistivity times λ is 5.08 × 10⁻¹⁶ Ω m² along a, 5.75 along b and 6.46 along c, with a harmonic mean of 5.71."]}, "run_times": {"this_property": ["r²SCAN single point with band energies, 6 runs (3 atoms, 1,125 k-points): from 15 s (bands at 308 k-points) to 21 s (bands at 1,118 k-points) on 4 vCPUs (AMD EPYC), summing to 1.8 min.", "BoltzTraP2, band interpolation and Boltzmann transport, 3 runs (3 atoms, 8 bands): from 9 s (308 irreducible k-points) to 34 s (2,236 irreducible k-points) on 4 vCPUs (AMD EPYC), summing to 55 s.", "Together these used 11 vCPU-minutes."]}}